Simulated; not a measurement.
{"formula": "HfPN3", "space_group": "C2/c", "property": "Seebeck coefficient against doping and temperature", "of": {"carriers": "electrons"}, "method": {"name": "Boltzmann equation at a constant relaxation time, on HSE06's bands with spin–orbit coupling, as our own script fitted them to its levels and r²SCAN's", "program": "The DFT code and BoltzTraP2 26.3.1", "known_error": "In our only tests with gaps over 1 eV in r²SCAN, on three oxides and TiCoSb, whose gaps reach 2.2 eV, it fell short of all 14 measured coefficients, typically by a third."}, "notes": ["BoltzTraP2 interpolated the bands from 483 k-points that symmetry leaves distinct, and misses further points near the edges by about 1 meV.", "Each mass is that of one parabolic band with as many electrons and the same conductivity or Seebeck coefficient.", "The values without an axis are for grains of all orientations side by side. In so low a symmetry the axes are the conductivity's principal ones, which are found anew at each doping and temperature.", "While one sign of carrier conducts, the coefficient depends on how the relaxation time changes with energy, and not on its length. The second set of values has scattering in proportion to the density of states, which in doped crystals missed measurements by more, nearly always falling short, and sometimes had the wrong sign.", "The highest power factor is sought among the dopings of 10¹⁷ to 10²¹ per cm³ that give the coefficient the carriers' own sign, and leave the Fermi level within 0.5 eV of the gap.", "Doping only moves the Fermi level in the static crystal's bands, which is crude at 10²¹ per cm³. Phonon drag and polarons are left out, and whether the crystal can be so doped or so heated isn't calculated.", "The remaining notes are on the crystal's structure and ground state.", "The gap in r²SCAN is typically 20 to 30% too narrow, by our tests."], "caution": "The crystal's structure or ground state is in some doubt; see the notes after the results.", "values": {"net_doping_per_cm3": [1e+18, 1e+19, 1e+20, 1e+21], "seebeck_coefficient_microvolt_per_K": {"300 K": [-612, -414, -222, -48], "600 K": [-677, -479, -281, -89], "900 K": [-710, -512, -313, -117]}, "seebeck_coefficient_with_scattering_by_density_of_states_microvolt_per_K": {"300 K": [-545, -351, -183, -39], "600 K": [-650, -452, -258, -76], "900 K": [-690, -492, -294, -102]}, "seebeck_coefficient_by_axis_microvolt_per_K": {"best conducting": {"300 K": [-611, -413, -221, -42], "600 K": [-673, -474, -276, -81], "900 K": [-703, -504, -306, -110]}, "second": {"300 K": [-606, -408, -218, -54], "600 K": [-679, -481, -284, -96], "900 K": [-716, -517, -319, -122]}, "third": {"300 K": [-626, -428, -232, -54], "600 K": [-687, -489, -291, -98], "900 K": [-721, -523, -324, -128]}}, "conductivity_over_relaxation_time_1e18_per_ohm_m_s": {"300 K": [0.032, 0.32, 3.1, 28], "600 K": [0.029, 0.29, 2.9, 26], "900 K": [0.027, 0.27, 2.7, 24]}, "conductivity_over_relaxation_time_by_axis_1e18_per_ohm_m_s": {"best conducting": {"300 K": [0.051, 0.51, 5.0, 43], "600 K": [0.046, 0.46, 4.6, 39], "900 K": [0.041, 0.41, 4.1, 35]}, "second": {"300 K": [0.029, 0.29, 2.8, 25], "600 K": [0.026, 0.26, 2.6, 24], "900 K": [0.025, 0.25, 2.5, 22]}, "third": {"300 K": [0.015, 0.15, 1.6, 16], "600 K": [0.016, 0.16, 1.6, 15], "900 K": [0.015, 0.15, 1.5, 14]}}, "fermi_level_above_the_conduction_band_bottom_eV": {"300 K": [-0.11, -0.05, 0.01, 0.15], "600 K": [-0.29, -0.17, -0.04, 0.15], "900 K": [-0.47, -0.29, -0.11, 0.13]}, "conductivity_mass_in_electron_masses": {"300 K": [0.89, 0.89, 0.9, 1.0], "600 K": [0.96, 0.96, 0.97, 1.1], "900 K": [1.0, 1.0, 1.1, 1.2]}, "seebeck_mass_in_electron_masses": {"300 K": [2.5, 2.5, 2.5, 1.6], "600 K": [2.1, 2.1, 2.0, 1.6], "900 K": [1.8, 1.8, 1.8, 1.5]}, "highest_power_factor_over_relaxation_time_1e10_W_per_m_K2_s": {"300 K": 17, "600 K": 30, "900 K": 39}, "doping_at_that_power_factor_per_cm3": {"300 K": 2e+20, "600 K": 3e+20, "900 K": 5e+20}, "seebeck_coefficient_at_that_power_factor_microvolt_per_K": {"300 K": -160, "600 K": -176, "900 K": -182}, "gap_of_these_bands_eV": 3.55}, "structure": {"cell": {"a": 9.774, "b": 8.764, "c": 5.234, "beta": 105.22}, "sites": [["Hf", "4e", 0, 0.1021, 0.25], ["Hf", "4e", 0, 0.6748, 0.25], ["P", "8f", 0.2095, 0.4068, 0.2553], ["N", "8f", 0.1202, 0.1048, 0.6546], ["N", "8f", 0.1282, 0.2561, 0.1327], ["N", "8f", 0.1428, 0.4677, 0.5044]], "relaxed_in": "r²SCAN", "starting_structure": "a guess, made by putting other elements into another crystal's structure, and relaxing or resizing it with learned potentials"}, "ground_state": {"method": "r²SCAN", "program": "dft", "energy_above_hull_meV_per_atom": 0, "magnetic_order": "none"}, "notes_on_the_results": {"notes": ["The bands are r²SCAN's, corrected by a fit to HSE06's own levels at 38 k-points. Near the edges the fit misses a point that is left out of it by about 5 meV, on average.", "The bands have a gap of 3.55 eV, against a gap of 2.74 eV in r²SCAN with spin–orbit coupling.", "Within 0.3 eV of their bottom, the conduction bands have minima at a point near k = (0.13, 0, −0.42) (2 valleys). Here k is in the reciprocal axes of the conventional cell. Valleys with a barrier of under 15 meV between them count as one.", "The remaining notes are on the crystal's structure and ground state.", "Started from a learned potential's guess instead, DFT relaxes the crystal into another form, with space group C2/c and 11.52 Å³ per atom, which is 8 meV per atom lower, and which the energy above the hull doesn't count."]}, "run_times": {"this_property": ["r²SCAN+SOC single point with band energies, 8 runs (20 atoms, 48 k-points): from 15 s (bands at 8 k-points) to 42 s (bands at 78 k-points) on 16 vCPUs (AMD EPYC), summing to 4.6 min.", "Gaussian-process model of a hybrid's correction to the bands, 3 runs: 2 s each on 4 vCPUs (AMD EPYC), summing to 6 s.", "HSE06+SOC single point with band energies, 3 runs (20 atoms, 18 k-points, light settings): from 92 s (bands at 9 k-points) to 1.7 min (bands at 12 k-points) on 16 vCPUs (AMD EPYC), summing to 5.0 min.", "BoltzTraP2, band interpolation and Boltzmann transport (20 atoms, 10 bands, 483 irreducible k-points): 7 s on 4 vCPUs (AMD EPYC).", "BoltzTraP2, band interpolation and search for valleys (20 atoms, 10 bands, 483 irreducible k-points): 5 s on 4 vCPUs (AMD EPYC).", "Together these used 2.6 vCPU-hours."]}}